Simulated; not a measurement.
{"formula": "YSc2Zn2", "space_group": "Cmcm", "property": "plasma frequency and Fermi velocity", "method": {"name": "r²SCAN", "program": "The DFT code and BoltzTraP2 26.3.1", "known_error": "In our tests on 28 metals, its plasma frequencies missed the measured ones by 13% in the median and were mostly too high, most of all in the magnets Fe and FeSn, at 1.7 and 2.6 times the measured."}, "notes": ["BoltzTraP2 interpolated the bands from 3833 irreducible k-points. The sums over the Fermi surface are at 300 K, without spin–orbit coupling. The plasma frequency is Drude's, unscreened. All electrons are taken to have one mean free path λ, which isn't calculated. Correlations that make electrons heavier are left out."], "structure": {"cell": {"a": 3.439, "b": 25.271, "c": 4.92}, "sites": [["Y", "4c", 0, 0.1438, 0.25], ["Sc", "4c", 0, 0.7671, 0.25], ["Sc", "4c", 0, 0.9533, 0.25], ["Zn", "4c", 0, 0.3595, 0.25], ["Zn", "4c", 0, 0.544, 0.25]], "relaxed_in": "r²SCAN", "starting_structure": "a calculated one from the Alexandria database"}, "values": {"plasma_frequency_eV": 2.91, "rms_fermi_velocity_1e5_m_per_s": 2.71, "resistivity_times_mean_free_path_1e-16_ohm_m2": 17.2, "lowest_plasma_frequency_eV": 2.22, "highest_plasma_frequency_eV": 3.49, "resistivity_times_mean_free_path_along_best_axis_1e-16_ohm_m2": 13.1, "resistivity_times_mean_free_path_along_worst_axis_1e-16_ohm_m2": 24.7}, "ground_state": {"method": "r²SCAN", "program": "dft", "energy_above_hull_meV_per_atom": 43, "magnetic_order": "none"}, "notes_on_the_results": {"notes": ["The plasma frequency is 3.49 eV along a, 2.88 along c and 2.22 along b, with a root mean square of 2.91. On their own k-mesh, these sums have 0.94 states per eV and atom at the Fermi level.", "The resistivity times λ is 13.1 × 10⁻¹⁶ Ω m² along a, 17.2 along c and 24.7 along b, with a harmonic mean of 17.2."]}, "run_times": {"this_property": ["r²SCAN single point with band energies, 10 runs (10 atoms, 336 k-points): from 10 s (bands at 96 k-points) to 46 s (bands at 1,916 k-points) on 16 vCPUs (AMD EPYC), summing to 3.8 min.", "BoltzTraP2, band interpolation and Boltzmann transport, 4 runs (10 atoms, 8 bands): from 4 s (96 irreducible k-points) to 18 s (1,388 irreducible k-points) on 4 vCPUs (AMD EPYC), summing to 33 s.", "BoltzTraP2, band interpolation and Boltzmann transport (10 atoms, 8 bands, 3,833 irreducible k-points): 51 s on 32 vCPUs (Intel Xeon).", "Together these used 90 vCPU-minutes."]}}